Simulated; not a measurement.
{"material": "P6₃mc MoN(10-10) on Cmcm HfSi₂(010)", "family": "joints between two conductors", "design": {"substrate": "HfSi2", "film": "MoN", "fit": 1}, "method": "One abrupt interface between two stoichiometric slabs in vacuum, at 0 K, with the film strained to the substrate. Indices are on the axes of each space group's standard setting. Each crystal was relaxed beforehand in r²SCAN+rVV10 in VASP. The learned potential PET-MAD ranked its faces and endings, and with D3 chose the arrangement, and but for magnetic metals and some other magnets set the film's thinning and inner displacements and each slab's far face, which DFT holds as they are. r²SCAN+rVV10 in our DFT code (PAW, 480 eV, dipole correction) relaxed up to 6 Å on each side of the interface, and the same atoms of each slab alone, for up to three pairs of endings. The values are those of the pair with the highest work of separation less the cost of its two cuts, which is the potential's less what the bare slabs gain in DFT.", "check_against_measurements": {"summary": "The works were compared with published values for 30 pairs. The 6 pairs of solid elements, whose values rest on estimated surface energies, were 0.27 J/m² off (root mean square), but the 24 of a metal on a carbide, nitride or boride, mostly measured as liquid drops and then raised by 28% (the median by which the solid metals' calculated surface energies exceed their liquids' measured surface tensions), were 1.3 J/m² too high on average, and their differences hardly beat predicting none (1.15 against 1.26 J/m²). The work functions of 41 faces, nearly all of elements, were 0.31 eV off, and 0.11 eV too low on average. Works between other compounds, and the distance, are unchecked. About a fifth of the library was added after this comparison: most of its magnets, ordered alloys and semimetals, every crystal of over 24 atoms, and those with Pr, Nd or a noble gas.", "properties": {"work of separation": {"bar": "missed, with an error in a change of 1.18 J/m², against a bar of 0.45 and 1.44 for predicting no change", "least_change_taken_as_resolved": "1.45 J/m²"}, "contact potential": {"bar": "missed, with an error in a change of 0.41 eV, against a bar of 0.30 and 0.82 for predicting no change", "least_change_taken_as_resolved": "0.45 eV"}}}, "warnings": ["Nothing tests how far the two crystals would react in time, or whether this interface could be grown. Other faces, endings or oxygen contents can give very different values."], "caution": "Some of these results are doubtful; see the notes after them.", "substrate": {"formula": "HfSi2", "space_group": "Cmcm", "lattice_lengths_A": [3.649, 14.542, 3.638], "face": "(010)", "cells_in_the_ending": 1, "outer_planes_before_relaxing": "Hf, Si at 0.8 Å, Si at 2.3 Å", "on_the_relaxed_bare_face": "each element's outermost atom lies at a depth of 0.0 Å for Si and 1.1 Å for Hf", "bare_work_function_eV": 4.15}, "film": {"formula": "MoN", "space_group": "P6_3mc", "lattice_lengths_A": [5.733, 5.733, 5.637], "face": "(10-10)", "cells_in_the_ending": 1, "outer_planes_before_relaxing": "N₂, Mo₄ at 0.8 Å, N₂ at 1.7 Å, N₂ at 2.5 Å", "on_the_relaxed_bare_face": "each element's outermost atom lies at a depth of 0.0 Å for N and 0.8 Å for Mo", "note": "The lattice lengths are the unstrained crystal's, and the bare levels the strained film's.", "bare_work_function_eV": 4.31}, "fit": "2 cells of MoN(10-10) on 5 of HfSi₂(010), with [1-21-3] along [10-2], in 66.4 Å² and 156 atoms; the film is strained by +2.1% and +0.6% in the plane and −0.7% along its normal", "values": {"work_of_separation_J_per_m2": 3.35, "shortest_distance_across_A": 2.19, "contact_potential_eV": 0.16}, "standard_errors": {"work_of_separation_J_per_m2": 0.13, "contact_potential_eV": 0.06, "shortest_distance_across_A": 0.22}, "definitions": {"work_of_separation_J_per_m2": "The energy to part the interface into two relaxed slabs, with the film still strained.", "shortest_distance_across_A": "The shortest distance between an atom of the substrate and one of the film.", "contact_potential_eV": "The film's work function less the substrate's, on the bare faces that join.", "standard_errors": "Rough allowances for tied endings, a field in a slab, charge in r²SCAN's bands or a semimetal's gap on the k-mesh. They aren't statistical, and leave out the method's own error."}, "search": ["the learned potential PET-MAD, with D3's dispersion, relaxed 48 placings of 6 pairs of endings, and has a work of separation of 3.41 J/m² for this one", "HfSi₂ ends, before relaxing and in one cell of its face, in Hf, Si at 0.8 Å, Si at 2.3 Å", "MoN ends, before relaxing and in one cell of its face, in N₂, Mo₄ at 0.8 Å, N₂ at 1.7 Å, N₂ at 2.5 Å"], "other_endings": ["in the same DFT with HfSi₂ ending in Si, Hf at 0.8 Å, Si₂ at 2.9 Å and MoN ending in another arrangement of the same planes, which ranks 0.00 J/m² behind: contact potential +0.04 eV and work of separation 3.17 J/m², with a bare work function of 4.27 eV for HfSi₂, a bare work function of 4.31 eV for MoN and N–Si nearest across (its joined cell's furthest atom, of Si, moved 0.45 Å)", "in the same DFT with HfSi₂ ending in Si, Hf at 0.8 Å, Si₂ at 2.9 Å, which ranks 0.09 J/m² behind: contact potential +0.04 eV and work of separation 3.08 J/m², with a bare work function of 4.27 eV for HfSi₂ and N–Si nearest across (its joined cell's furthest atom, of Si, moved 0.43 Å)", "another pair of endings ties with the first, in this ranking or in the potential's alone, so its values could have come first"], "bonding": "shortest distance across 2.19 Å (N–Hf, the film's atom first); contacts within 1.17 times their covalent radii and 0.7 Å of both atoms' shortest: N–Hf 10.5 per nm² at 2.19–2.59 Å, Mo–Si 6.0 per nm² at 2.65–2.95 Å, Mo–Hf 9.0 per nm² at 2.79–3.20 Å", "structure": {"cell_A": [[-7.276, 3.65, 0.0], [-3.638, -7.299, 0.0], [0.0, 0.0, 40.96]], "symbols": "Si Si Hf Si Si Hf Si Si Hf Si Si Hf Si Si Hf Si Si Hf Si Si Hf Si Si Hf Si Si Hf Si Si Hf Si Si Hf Si Si Hf Si Si Hf Si Si Hf Si Si Hf Si Si Hf Si Si Hf Si Si Hf Si Si Hf Si Si Hf N N Mo Mo Mo Mo N N N N Mo Mo Mo Mo N N N N Mo Mo Mo Mo N N N N Mo Mo Mo Mo N N N N Mo Mo Mo Mo N N N N Mo Mo Mo Mo N N N N Mo Mo Mo Mo N N N N Mo Mo Mo Mo N N N N Mo Mo Mo Mo N N N N Mo Mo Mo Mo N N N N Mo Mo Mo Mo N N N N Mo Mo Mo Mo N N", "substrate_atoms": 60, "positions_from_the_learned_potential_A": [[-6.37, -1.83, 6.61], [-4.55, -3.65, 6.62], [-4.55, -1.83, 8.77], [-6.37, -3.65, 9.43], [-4.55, -0.0, 11.0], [-6.37, -1.82, 11.76], [-6.37, 0.0, 13.86], [-4.55, -1.82, 13.86], [-4.55, -0.02, 15.93], [-6.37, -1.82, 16.73], [-4.51, -1.78, 18.25], [-6.33, -3.62, 19.0], [-6.37, 1.82, 6.61], [-4.55, 0.0, 6.62], [-4.55, 1.82, 8.77], [-6.37, -0.0, 9.43], [-8.19, -3.65, 11.0], [-6.37, 1.82, 11.76], [-10.01, -3.65, 13.86], [-4.55, 1.82, 13.86], [-8.17, -3.63, 15.94], [-6.14, 1.85, 16.97], [-4.64, 1.7, 19.58], [-6.55, -0.06, 19.0], [-2.73, -1.83, 6.61], [-8.19, 0.0, 6.62], [-8.19, 1.82, 8.77], [-2.73, -3.65, 9.43], [-0.91, -0.0, 11.0], [-2.73, -1.82, 11.76], [-2.73, -0.0, 13.86], [-0.91, -1.82, 13.86], [-0.91, 0.0, 15.96], [-2.76, -1.86, 16.64], [-8.17, 1.8, 18.04], [-2.69, -3.58, 19.05], [-6.37, -5.48, 6.61], [-0.91, 0.0, 6.62], [-4.55, -5.48, 8.77], [-2.73, -0.0, 9.43], [-4.55, -3.65, 11.0], [-6.37, -5.47, 11.76], [-6.37, -3.65, 13.86], [-4.55, -5.47, 13.86], [-4.59, -3.68, 15.96], [-6.53, -5.49, 16.94], [-4.51, -5.41, 18.14], [-2.56, -0.09, 18.93], [-2.73, -5.48, 6.61], [-8.19, -3.65, 6.62], [-8.19, -1.83, 8.77], [-10.01, -3.65, 9.43], [-8.19, -0.0, 11.0], [-2.73, -5.47, 11.76], [-2.73, -3.65, 13.86], [-8.19, -1.82, 13.86], [-8.15, 0.01, 15.95], [-2.73, -5.45, 16.63], [-8.28, -1.88, 18.2], [-10.11, -3.59, 19.03], [-4.36, 0.18, 34.35], [-8.89, -4.38, 34.35], [-5.11, -1.6, 33.66], [-6.12, 1.12, 33.55], [-7.21, -5.35, 33.66], [-8.05, -2.57, 33.55], [-7.08, -0.73, 33.19], [-7.99, 2.01, 33.19], [-4.73, 1.58, 32.06], [-3.97, -1.21, 32.05], [-2.08, -1.99, 31.29], [-8.38, -1.26, 31.3], [-5.77, -0.18, 31.3], [-6.62, 2.36, 31.29], [-7.63, 0.61, 30.49], [-6.53, -2.06, 30.49], [-8.91, -4.37, 29.65], [-4.34, 0.2, 29.66], [-6.16, 1.08, 28.95], [-5.28, -1.61, 28.7], [-2.55, -0.72, 28.95], [-8.89, 0.19, 28.7], [-7.98, 2.02, 28.02], [-7.09, -0.73, 28.0], [-9.24, -2.96, 27.18], [-4.92, 1.52, 27.17], [-8.48, -1.04, 26.35], [-2.02, -2.22, 26.37], [-6.65, 2.61, 26.36], [-5.66, -0.4, 26.35], [-1.27, -0.31, 25.56], [-7.42, 0.68, 25.57], [-4.38, 0.19, 24.73], [-8.85, -4.34, 24.73], [-5.25, -1.7, 23.97], [-6.18, 1.19, 23.86], [-7.03, -5.31, 24.02], [-8.06, -2.46, 23.8], [-7.07, -0.71, 23.11], [-8.04, 2.02, 23.12], [-4.74, 1.6, 22.35], [-3.95, -1.11, 22.22], [-2.11, -1.84, 21.46], [-8.41, -1.32, 21.43], [-5.72, -0.17, 21.62], [-6.61, 2.27, 21.49], [-7.72, 0.58, 20.72], [-6.52, -2.04, 20.67], [-9.81, -1.65, 34.35], [-3.44, -2.56, 34.35], [-10.57, -3.43, 33.66], [-4.3, -4.35, 33.55], [-1.76, -3.52, 33.66], [-2.59, -0.74, 33.55], [-5.26, -6.2, 33.19], [-6.17, -3.47, 33.19], [-2.91, -3.89, 32.06], [-9.43, -3.03, 32.05], [-7.54, -3.82, 31.29], [-2.93, 0.56, 31.3], [-3.95, -5.66, 31.3], [-4.8, -3.11, 31.29], [-5.81, -4.86, 30.49], [-1.08, -0.24, 30.49], [-3.45, -2.55, 29.65], [-9.8, -1.63, 29.66], [-4.34, -4.39, 28.95], [-10.74, -3.44, 28.7], [-8.01, -2.54, 28.95], [-7.07, -5.29, 28.7], [-6.16, -3.45, 28.02], [-5.27, -6.2, 28.0], [-3.78, -1.13, 27.18], [-3.1, -3.96, 27.17], [-3.02, 0.78, 26.35], [-7.47, -4.04, 26.37], [-4.83, -2.87, 26.36], [-3.84, -5.87, 26.35], [-6.73, -2.13, 25.55], [-5.58, -4.78, 25.56], [-9.86, -1.63, 24.71], [-3.4, -2.5, 24.71], [-10.7, -3.52, 23.97], [-4.34, -4.27, 23.78], [-8.87, 0.14, 23.98], [-2.57, -0.64, 23.82], [-5.16, -6.15, 23.12], [-6.24, -3.45, 23.13], [-2.88, -3.8, 22.27], [-9.47, -3.03, 22.25], [-7.6, -3.82, 21.52], [-2.92, 0.7, 21.57], [-3.92, -5.5, 21.43], [-4.74, -3.04, 21.52], [-5.77, -4.72, 20.79], [-0.99, -0.16, 20.61]], "relaxed_positions_A": [[-6.37, -1.83, 6.61], [-4.55, -3.65, 6.62], [-4.55, -1.83, 8.77], [-6.37, -3.65, 9.43], [-4.55, 0.0, 11.0], [-6.37, -1.82, 11.76], [-6.37, 0.0, 13.86], [-4.55, -1.82, 13.86], [-4.54, -0.02, 15.94], [-6.35, -1.82, 16.77], [-4.5, -1.78, 18.34], [-6.33, -3.59, 19.06], [-6.37, 1.82, 6.61], [-4.55, 0.0, 6.62], [-4.55, 1.82, 8.77], [-6.37, -0.0, 9.43], [-8.19, -3.65, 11.0], [-6.37, 1.82, 11.76], [-10.01, -3.65, 13.86], [-4.55, 1.82, 13.86], [-8.19, -3.63, 15.95], [-6.12, 1.84, 17.02], [-4.67, 1.67, 19.72], [-6.58, -0.08, 19.06], [-2.73, -1.83, 6.61], [-8.19, 0.0, 6.62], [-8.19, 1.82, 8.77], [-2.73, -3.65, 9.43], [-0.91, 0.0, 11.0], [-2.73, -1.82, 11.76], [-2.73, 0.0, 13.86], [-0.91, -1.82, 13.86], [-0.91, 0.0, 15.97], [-2.77, -1.85, 16.7], [-8.16, 1.8, 18.07], [-2.62, -3.57, 19.13], [-6.37, -5.48, 6.61], [-0.91, 0.0, 6.62], [-4.55, -5.48, 8.77], [-2.73, -0.0, 9.43], [-4.55, -3.65, 11.0], [-6.37, -5.47, 11.76], [-6.37, -3.65, 13.86], [-4.55, -5.47, 13.86], [-4.58, -3.66, 15.97], [-6.53, -5.48, 16.97], [-4.52, -5.37, 18.2], [-2.55, -0.05, 18.98], [-2.73, -5.48, 6.61], [-8.19, -3.65, 6.62], [-8.19, -1.83, 8.77], [-10.01, -3.65, 9.43], [-8.19, 0.0, 11.0], [-2.73, -5.47, 11.76], [-2.73, -3.65, 13.86], [-8.19, -1.82, 13.86], [-8.15, 0.02, 15.97], [-2.73, -5.46, 16.67], [-8.27, -1.93, 18.22], [-10.18, -3.61, 19.08], [-4.4, 0.15, 34.46], [-8.94, -4.41, 34.45], [-5.16, -1.63, 33.76], [-6.16, 1.1, 33.66], [-7.26, -5.37, 33.76], [-8.09, -2.59, 33.66], [-7.12, -0.75, 33.29], [-8.04, 1.98, 33.3], [-4.77, 1.56, 32.16], [-4.02, -1.23, 32.16], [-2.13, -2.02, 31.4], [-8.43, -1.29, 31.41], [-5.82, -0.21, 31.41], [-6.66, 2.34, 31.4], [-7.67, 0.58, 30.6], [-6.58, -2.09, 30.59], [-8.96, -4.4, 29.76], [-4.39, 0.17, 29.77], [-6.2, 1.05, 29.06], [-5.33, -1.64, 28.81], [-2.59, -0.75, 29.06], [-8.94, 0.16, 28.81], [-8.02, 2.0, 28.12], [-7.13, -0.75, 28.11], [-9.28, -2.98, 27.29], [-4.96, 1.49, 27.28], [-8.52, -1.07, 26.46], [-2.06, -2.24, 26.48], [-6.7, 2.58, 26.47], [-5.7, -0.42, 26.46], [-1.31, -0.33, 25.66], [-7.47, 0.66, 25.67], [-4.41, 0.17, 24.84], [-8.91, -4.38, 24.85], [-5.28, -1.68, 24.08], [-6.26, 1.15, 23.95], [-7.12, -5.34, 24.13], [-8.05, -2.51, 23.91], [-7.14, -0.74, 23.17], [-8.06, 2.0, 23.17], [-4.8, 1.55, 22.46], [-3.99, -1.15, 22.33], [-2.17, -1.86, 21.53], [-8.42, -1.39, 21.57], [-5.75, -0.21, 21.73], [-6.62, 2.27, 21.56], [-7.95, 0.48, 20.67], [-6.53, -2.06, 20.74], [-9.86, -1.67, 34.46], [-3.48, -2.58, 34.45], [-10.61, -3.45, 33.76], [-4.34, -4.38, 33.66], [-1.8, -3.55, 33.76], [-2.63, -0.77, 33.66], [-5.3, -6.23, 33.29], [-6.22, -3.49, 33.3], [-2.95, -3.92, 32.16], [-9.47, -3.06, 32.16], [-7.58, -3.84, 31.4], [-2.97, 0.53, 31.41], [-4.0, -5.68, 31.41], [-4.85, -3.14, 31.4], [-5.85, -4.89, 30.6], [-1.12, -0.26, 30.59], [-3.5, -2.58, 29.76], [-9.84, -1.65, 29.77], [-4.38, -4.42, 29.06], [-10.78, -3.46, 28.81], [-8.05, -2.57, 29.06], [-7.12, -5.31, 28.81], [-6.2, -3.48, 28.12], [-5.31, -6.23, 28.11], [-3.82, -1.16, 27.29], [-3.14, -3.98, 27.28], [-3.06, 0.76, 26.46], [-7.52, -4.07, 26.48], [-4.88, -2.89, 26.47], [-3.88, -5.9, 26.46], [-6.76, -2.15, 25.64], [-5.63, -4.81, 25.66], [-9.88, -1.65, 24.82], [-3.46, -2.53, 24.83], [-10.73, -3.52, 24.07], [-4.42, -4.32, 23.9], [-8.95, 0.15, 24.1], [-2.57, -0.68, 23.92], [-5.23, -6.19, 23.2], [-6.26, -3.48, 23.2], [-2.91, -3.84, 22.4], [-9.5, -3.08, 22.35], [-7.63, -3.87, 21.58], [-2.97, 0.67, 21.64], [-3.94, -5.53, 21.6], [-4.73, -3.1, 21.59], [-5.77, -4.77, 20.85], [-1.0, -0.18, 20.65]], "largest_force_eV_per_A": 0.071}, "notes_on_the_results": {"warnings": ["The joined cell has rearranged, moving an atom of Si in HfSi₂ by 1.5 Å, and another search could end elsewhere.", "Alone, the slab of HfSi₂ has rearranged, moving an atom of Si by 1.7 Å, much as in the joined cell. Its bare levels are that slab's, and the work is measured against it."]}, "run_times": ["structure search with the learned potential PET-MAD and D3 (156 atoms): 304 s on 16 vCPUs (AMD EPYC).", "r²SCAN+rVV10 relaxation of a slab in our DFT code, 7 runs (60 to 156 atoms): 66 to 598 s each on 16 vCPUs (Intel Xeon).", "r²SCAN+rVV10 single point of a slab in our DFT code, 7 runs (60 to 156 atoms): 54 to 423 s each on 16 vCPUs (Intel Xeon)."]}